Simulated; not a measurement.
{"formula": "C13H11N3OS", "space_group": "P-1", "property": "refractive index and optical absorption", "method": {"name": "r²SCAN+rVV10 by independent particles, moved to HSE06's gap, without excitons, local fields, phonons or spin–orbit coupling", "program": "dft", "known_error": "In our tests on three crystals of molecules or rare-gas atoms the refractive index was 6 to 9% too high, partly because their relaxed cells are denser than the measured ones."}, "notes": ["Local fields, which are strong in a molecule or a molecular ion, would lower the index most along its bonds, and can halve the birefringence, though they hardly changed a carbonate's.", "The onsets rest on HSE06's gap, which is too narrow in such crystals, and leave out excitons, which lower a real edge and so take back much of that error, or reverse it. In our two tests, that gap lay 0.3 and 0.4 eV above the measured edge of absorption.", "Coordinates of k are in the reciprocal axes of the conventional cell.", "The remaining notes are on the crystal's structure and ground state.", "In a crystal of molecules, the gap in r²SCAN+rVV10 was typically 35 to 45% narrower than by G₀W₀ in our tests."], "values": {"refractive_index_at_long_wavelengths": 1.82, "electronic_permittivity": 3.32, "refractive_index_at_589_nm": 1.89, "refractive_index_at_589_nm_by_polarisation": {"at 28° from c": 1.68, "at 41° from a": 1.94, "at 14° from b": 2.03}, "birefringence_at_long_wavelengths": 0.279, "birefringence_at_589_nm": 0.341, "abbe_number": 16, "onset_of_direct_absorption_at_1_per_μm_eV": 3.79, "onset_above_band_gap_eV": 0.06, "onset_of_direct_absorption_at_10_per_μm_eV": 3.79, "direct_absorption_at_589_nm_per_μm": 0, "efficiency_of_an_ideal_solar_cell_0.5_μm_thick_by_direct_absorption_percent": 0.3}, "structure": {"cell": {"a": 8.519, "b": 8.656, "c": 9.075, "alpha": 91.08, "beta": 89.35, "gamma": 117}, "sites": [["C", "2i", 0.0029, 0.3143, 0.268], ["C", "2i", 0.0384, 0.4292, 0.8345], ["C", "2i", 0.0839, 0.6036, 0.7939], ["C", "2i", 0.1087, 0.857, 0.1361], ["C", "2i", 0.1197, 0.8643, 0.7275], ["C", "2i", 0.2723, 0.8792, 0.7864], ["C", "2i", 0.2731, 0.7192, 0.2593], ["C", "2i", 0.2769, 0.2853, 0.5394], ["C", "2i", 0.3163, 0.7801, 0.4031], ["C", "2i", 0.3749, 0.6597, 0.1787], ["C", "2i", 0.433, 0.2811, 0.6104], ["C", "2i", 0.464, 0.7807, 0.4674], ["C", "2i", 0.4801, 0.3421, 0.7548], ["H", "2i", 0.0961, 0.968, 0.6868], ["H", "2i", 0.1121, 0.1505, 0.9798], ["H", "2i", 0.1384, 0.3731, 0.3022], ["H", "2i", 0.1636, 0.2398, 0.6141], ["H", "2i", 0.2361, 0.827, 0.4641], ["H", "2i", 0.2395, 0.2062, 0.4386], ["H", "2i", 0.3071, 0.4182, 0.511], ["H", "2i", 0.3389, 0.6124, 0.0667], ["H", "2i", 0.4001, 0.9859, 0.8074], ["H", "2i", 0.4021, 0.3915, 0.8163], ["H", "2i", 0.4996, 0.8294, 0.5794], ["O", "2i", 0.2529, 0.7218, 0.8276], ["N", "2i", 0.0558, 0.2119, 0.9188], ["N", "2i", 0.1199, 0.715, 0.1927], ["N", "2i", 0.1467, 0.3862, 0.9037], ["S", "2i", 0.2641, 0.0633, 0.1355]], "relaxed_in": "r²SCAN+rVV10", "starting_structure": "a measured one from the Crystallography Open Database"}, "ground_state": {"method": "r²SCAN+rVV10", "program": "dft", "energy_above_hull_meV_per_atom": 256, "magnetic_order": "none"}, "notes_on_the_results": {"notes": ["Every transition is moved up by 0.75 eV, which makes the least direct gap 3.79 eV, as in HSE06. The band gap in HSE06 is 3.73 eV, and without phonons nothing is absorbed between the two.", "The transition across r²SCAN+rVV10's least direct gap, at a point near k = (0.04, −0.34, 0.44), is weak: its Kane energy 2|p|²/m is 0.93 eV, as a mean over polarisations. The first transition at that point whose mean Kane energy is 1 eV or more lies 1.17 eV higher. But absorption is strong just above that gap, so the transition across the least direct gap doesn't describe the edge.", "Some polarisation reaches 1 per μm at 3.79 eV, and at 4.43 eV all of them do, a spread of 0.63 eV. The first polarisation lies at 8° from b and the last at 36° from c, 87° apart.", "Up to 11 eV, the mean ε₂, smoothed by 0.1 eV, has peaks of 2.9 at 5.1 eV, 5.3 at 6.0 eV and 1.7 at 8.0 eV.", "The remaining notes are on the crystal's structure and ground state.", "Its volume ends 7% smaller than in the measured structure from which it began. The calculation leaves out thermal and zero-point expansion."]}, "run_times": {"this_property": ["HSE06 single point with band energies (58 atoms, 3×3×3 k-mesh, bands at 8 k-points): 58 s on 32 vCPUs (Intel Xeon).", "r²SCAN+rVV10 single point with independent-particle optics (58 atoms, 48 k-points, 233 bands, k·p interpolation between the k-points): 84 s on 16 vCPUs (Intel Xeon).", "r²SCAN+rVV10 single point with independent-particle optics (58 atoms, 48 k-points, 1 k-point for the optics, 82 empty bands): 60 s on 16 vCPUs (Intel Xeon).", "Together these used 69 vCPU-minutes."]}}